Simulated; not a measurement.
{"formula": "Bi3SeS3", "space_group": "P2_1/m", "property": "band gap", "method": {"name": "HSE06, without phonons or spin–orbit coupling, but for the values that name the coupling", "program": "dft", "known_error": "In our tests HSE06 closed several narrow gaps, of up to 0.3 eV, and an optical one of 0.75 eV. A zero can also be false where the real crystal has a lower symmetry."}, "notes": ["The calculation keeps the crystal's symmetry, so it could miss a gap that needs orbitals or charges to order, or atoms to pair."], "caution": "The crystal's structure or ground state is in some doubt; see the notes after the results.", "values": {"band_gap_eV": 0.0, "band_gap_with_spin_orbit_eV": 0.0}, "structure": {"cell": {"a": 8.922, "b": 3.893, "c": 11.351, "beta": 89.04}, "sites": [["Bi", "2e", 0.114, 0.25, 0.1417], ["Bi", "2e", 0.6402, 0.25, 0.1425], ["Bi", "2e", 0.6557, 0.25, 0.6092], ["Se", "2e", 0.6222, 0.25, 0.8742], ["S", "2e", 0.1235, 0.25, 0.8714], ["S", "2e", 0.1296, 0.25, 0.3771], ["S", "2e", 0.5877, 0.25, 0.3742]], "relaxed_in": "r²SCAN+rVV10", "starting_structure": "a calculated one from the Alexandria database"}, "ground_state": {"method": "r²SCAN+rVV10", "program": "dft", "energy_above_hull_meV_per_atom": 123, "band_gap_eV": 0.0, "band_gap_with_spin_orbit_eV": 0.0, "magnetic_order": "none"}, "notes_on_the_results": {"notes": ["When HSE06 is made self-consistent with spin–orbit coupling, there is still no gap.", "The remaining notes are on the crystal's structure and ground state.", "Started from a learned potential's guess instead, DFT relaxes the crystal into another form, with space group P2_1/m and 26.60 Å³ per atom, which is 33 meV per atom lower, and which the energy above the hull doesn't count.", "Spin–orbit coupling takes the ground state's density of states at the Fermi level from 0.27 to 0.33 per eV per atom."]}, "run_times": {"this_property": ["HSE06 single point with band energies (14 atoms, 48 k-points, bands at 9 k-points): 2.0 min on 32 vCPUs (AMD EPYC).", "r²SCAN+SOC single point with band energies (14 atoms, 72 k-points, with a search for the band edges over many further k-points): 69 s on 16 vCPUs (AMD EPYC).", "HSE06+SOC single point with band energies (14 atoms, 48 k-points, bands at 2 k-points): 97 min on 16 vCPUs (AMD EPYC).", "r²SCAN single point (14 atoms, 24 k-points): 12 s on 4 vCPUs (AMD EPYC).", "r²SCAN single point (14 atoms, 216 k-points): 14 s on 16 vCPUs (AMD EPYC).", "r²SCAN single point with band energies (14 atoms, 120 k-points, bands at 180 k-points): 22 s on 16 vCPUs (AMD EPYC).", "Together these used 27 vCPU-hours."]}}